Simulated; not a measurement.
{"formula": "HgBeSe2", "space_group": "I-42d", "property": "phonon spectrum", "method": {"name": "harmonic phonons by finite displacements in r²SCAN", "program": "The DFT code for the forces and phonopy 4.13 for the interpolation, with our own scripts for the force constants and sums", "known_error": "In our tests of r²SCAN on insulators without moments, the highest optical frequency at Γ, without any longitudinal shift, was typically 1.3% from the measured one (91 crystals) and the entropy at 298 K 1.2% (62), with nine in ten within about 6 and 4%, but one soft polar mode was 30% too low."}, "notes": ["The force constants are from frozen waves at 4 distinct wavevectors, on a superlattice that is at least 11 Å across.", "The LO–TO splitting is from Born charges and ε∞ found by perturbation theory with r²SCAN.", "The optical frequencies at Γ are without the shift of the longitudinal modes.", "The sums over the modes are given whether or not the crystal survives to each temperature, and leave out anharmonicity and thermal expansion.", "An instability between the calculated wavevectors could be missed, as could a weak one to a uniform strain.", "The Debye temperature is that of a Debye spectrum with the same mean frequency, and can lie far from the usual one, which rests on the sound waves.", "The dispersion's lines are in the reciprocal axes of the conventional cell, and run from Γ up to the wave that doubles the primitive cell. A point with * is interpolated, which is least sure for the lowest branches, and can make a real mode imaginary. At ζ = 0 the longitudinal modes have their shift for that direction.", "Wavevectors q are in the reciprocal axes of the conventional cell.", "The values leave out spin–orbit coupling.", "The remaining notes are on the crystal's structure and ground state.", "The gap in r²SCAN is typically 20 to 30% too narrow, by our tests."], "values": {"has_imaginary_modes": false, "highest_frequency_cm-1": 496, "optical_frequencies_at_gamma_cm-1": [37, 37, 49, 50, 99, 99, 167, 167, 172, 173, 173, 176, 177, 186, 200, 419, 419, 444, 466, 466, 483], "highest_longitudinal_frequency_at_gamma_cm-1": 496, "frequencies_at_zone_boundary_cm-1": {"q = (1/2, 0, 1/2)": [29, 37, 38, 53, 54, 64, 96, 119, 133, 142, 143, 152, 156, 175, 186, 189, 192, 197, 416, 441, 451, 458, 468, 492], "q = (0, 0, 1)": [29, 29, 44, 44, 46, 46, 115, 115, 137, 137, 158, 158, 163, 163, 170, 170, 193, 193, 414, 414, 479, 479, 488, 488], "q = (1/2, 1/2, 0)": [29, 29, 40, 40, 50, 50, 107, 107, 139, 139, 156, 156, 163, 163, 177, 177, 200, 200, 436, 436, 455, 455, 489, 489]}, "dispersion_cm-1": {"(ζ, 0, 0)": {"ζ = 0": [0, 0, 0, 37, 38, 49, 50, 99, 116, 167, 168, 172, 173, 176, 177, 177, 186, 200, 419, 421, 444, 466, 483, 496], "ζ = 1/4*": [21, 28, 40, 40, 49, 51, 72, 105, 113, 150, 158, 159, 174, 180, 182, 185, 190, 198, 418, 429, 442, 465, 476, 495], "ζ = 1/2*": [27, 38, 40, 48, 57, 66, 101, 118, 120, 136, 151, 151, 168, 177, 184, 184, 191, 199, 416, 442, 449, 457, 468, 493], "ζ = 3/4*": [31, 37, 41, 44, 52, 56, 108, 119, 133, 143, 154, 155, 161, 167, 176, 177, 192, 196, 415, 427, 467, 468, 479, 491], "ζ = 1": [29, 29, 44, 44, 46, 46, 115, 115, 137, 137, 158, 158, 163, 163, 170, 170, 193, 193, 414, 414, 479, 479, 488, 488]}, "(ζ, ζ, 0)": {"ζ = 0": [0, 0, 0, 37, 38, 49, 50, 99, 116, 167, 168, 172, 173, 176, 177, 177, 186, 200, 419, 421, 444, 466, 483, 496], "ζ = 1/8*": [20, 21, 33, 39, 41, 49, 63, 102, 113, 160, 160, 163, 171, 178, 181, 186, 190, 199, 420, 424, 443, 467, 480, 493], "ζ = 1/4*": [29, 31, 37, 40, 52, 59, 88, 107, 114, 149, 151, 154, 168, 177, 182, 190, 193, 200, 422, 432, 445, 469, 478, 487], "ζ = 3/8*": [29, 30, 41, 44, 48, 55, 104, 108, 128, 144, 151, 153, 162, 169, 178, 188, 194, 202, 426, 442, 446, 465, 485, 485], "ζ = 1/2": [29, 29, 40, 40, 50, 50, 107, 107, 139, 139, 156, 156, 163, 163, 177, 177, 200, 200, 436, 436, 455, 455, 489, 489]}, "(0, 0, ζ)": {"ζ = 0": [0, 0, 0, 37, 37, 49, 70, 99, 99, 167, 167, 172, 173, 173, 176, 183, 186, 200, 419, 419, 466, 466, 481, 483], "ζ = 1/4*": [15, 15, 25, 38, 38, 49, 74, 101, 101, 166, 166, 171, 171, 172, 175, 183, 185, 199, 418, 418, 470, 470, 481, 483], "ζ = 1/2*": [25, 25, 39, 40, 40, 47, 89, 106, 106, 165, 165, 167, 167, 170, 173, 173, 187, 198, 416, 416, 478, 478, 480, 481], "ζ = 3/4*": [29, 29, 43, 44, 44, 45, 112, 112, 113, 158, 161, 161, 164, 164, 170, 171, 190, 196, 414, 414, 479, 480, 485, 485], "ζ = 1": [29, 29, 44, 44, 46, 46, 115, 115, 137, 137, 158, 158, 163, 163, 170, 170, 193, 193, 414, 414, 479, 479, 488, 488]}}, "density_of_states": {"bin_width_cm-1": 25, "percent_of_modes": [1, 18, 7, 2, 7, 7, 15, 16, 2, 0, 0, 0, 0, 0, 0, 0, 4, 6, 8, 7]}, "mean_frequency_cm-1": 203, "mean_frequency_by_element_cm-1": {"Hg": 62, "Be": 437, "Se": 156}, "debye_temperature_of_the_mean_frequency_K": 389, "widest_gap_cm-1": 210, "branch_groups": [{"branches": 18, "range_cm-1": [0, 204], "kinetic_energy_percent": {"Se": 65, "Hg": 33}}, {"branches": 6, "range_cm-1": [414, 496], "kinetic_energy_percent": {"Be": 94}}], "zero_point_energy_meV_per_atom": 37.7, "vibrational_free_energy_meV_per_atom": {"50 K": 36, "100 K": 31, "200 K": 9, "298 K": -23, "600 K": -162, "1000 K": -405}, "vibrational_entropy_J_per_K_mol_atoms": {"50 K": 6.7, "100 K": 14.8, "200 K": 26.9, "298 K": 35.4, "600 K": 51.8, "1000 K": 64.3}, "isochoric_heat_capacity_J_per_K_mol_atoms": {"50 K": 8.7, "100 K": 14.7, "200 K": 20.1, "298 K": 22.3, "600 K": 24.2, "1000 K": 24.7}, "isochoric_specific_heat_at_298_K_J_per_g_K": 0.243, "mean_on_site_force_constant_N_per_m": {"Hg": 71, "Be": 105, "Se": 134}, "rms_displacement_along_one_axis_at_298_K_Å": {"Hg": 0.144, "Be": 0.107, "Se": 0.098}, "rms_displacement_along_one_axis_at_0_K_Å": {"Hg": 0.043, "Be": 0.07, "Se": 0.042}, "rms_displacement_by_axis_at_298_K_Å": {"Hg": {"c": 0.16, "perpendicular to c": 0.136}, "Be": {"c": 0.107, "perpendicular to c": 0.107}, "Se": {"c": 0.103, "perpendicular to c": 0.096}}}, "structure": {"cell": {"a": 5.743, "c": 10.849}, "sites": [["Hg", "4a", 0, 0, 0], ["Be", "4b", 0, 0, 0.5], ["Se", "8d", 0.3128, 0.25, 0.125]], "relaxed_in": "r²SCAN", "starting_structure": "a calculated one from the Alexandria database"}, "ground_state": {"method": "r²SCAN", "program": "dft", "energy_above_hull_meV_per_atom": 30, "magnetic_order": "none"}, "notes_on_the_results": {"notes": ["The zone's boundary is listed only where a wave doubles the cell. The softest mode there has 90% of its kinetic energy on Hg and 10% on Se, and moves the atoms mostly along c. Hg moves furthest."]}, "run_times": {"this_property": ["r²SCAN single point, 9 runs (8 atoms, 128 k-points): 16 to 31 s each on 4 vCPUs (AMD EPYC), summing to 4.0 min.", "r²SCAN single point, 23 runs (16 atoms, 64 k-points): 15 to 25 s each on 16 vCPUs (AMD EPYC), summing to 7.4 min.", "r²SCAN DFPT permittivity and Born charges with their ground state (8 atoms, 147 k-points, further k-points of its own for the field's response): 33 s on 16 vCPUs (AMD EPYC).", "phonopy, phonon spectrum and thermal properties from given force constants (8 atoms): 2 s on 4 vCPUs (AMD EPYC).", "phonopy, phonon density of states from given force constants (8 atoms): 2 s on 4 vCPUs (AMD EPYC).", "phonopy, phonon dispersion from given force constants (8 atoms): 2 s on 4 vCPUs (AMD EPYC).", "Together these used 2.4 vCPU-hours."]}}